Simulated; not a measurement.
{"material": "amorphous Nb₀.₇Er₀.₃O₂.₂ on 4H-SiC", "family": "amorphous insulators on GaN and silicon carbide", "design": {"channel": "4H-SiC", "host": "Nb", "guest": "Er", "share": 0.3, "nitrogen": 0}, "what": "one cell of amorphous Nb₀.₇Er₀.₃O₂.₂", "formula": "Er9Nb21O66", "method": "Quenched from the melt with the learned potential PET-MAD, which also gave the vibrations, and relaxed with its cell in r²SCAN (our DFT code). The gap with vibrations is from one snapshot, so its difference from the gap at rest is noisy. A gap is at Γ. It passes over one filled level for every 20 anions, and up to as many empty ones that are spread over fewer than ten atoms. The number of empty levels that are passed over is 0 in r²SCAN, 0 in HSE06, and in dielectric-dependent PBE0 0 at rest and 2 in the snapshot. So those four gaps may not all end on the same level. With no empty level passed over in each, and the same filled ones, the gaps would be 3.70, 4.74, 5.53 and 5.09 eV. Our DFT code is version 0.2.0, and VASP is version 6.6.1, in our patched build r10. PET-MAD gives forces in two ways, as the gradient of its energy and by a quicker direct prediction, which needn't agree with it. This cell was quenched with the gradient, and the glasses in the method's own check against measurements with the direct forces. The optical permittivity is from r²SCAN in VASP.", "check_against_measurements": {"summary": "Barriers for holes were compared with 18 photoemission values from three groups, mostly of simple oxides on GaN. A change of insulator within one group's values was 0.63 eV off, against 1.03 eV for predicting no change, but among the metal oxides alone it was hardly better than predicting no change. Barriers for electrons failed the same check (1.6 eV off, no better than no change), and oxynitrides, the interface's own dipole and the other properties are unchecked.", "properties": {"barrier for holes": {"bar": "missed, with an error in a change of 0.63 eV, where 0.5 was allowed and predicting no change gives 1.03", "least_change_taken_as_resolved": "0.65 eV"}}, "failed": {"barrier for electrons": "an error in a change of 1.63 eV, against a bar of 0.50 and 1.60 for predicting no change"}}, "known_limit": "Against 12 measured cases on GaN and SiC, ten of this method's conduction edges were within about 0.8 eV, as often high as low. MgO's was about 3 eV too low, and that of an oxide of Al and Ti 1.5 eV too high. So a change in the barrier for electrons between insulators was no better than predicting none. Where our DFT code holds a lanthanide's 4f shell in the core, it uses pslibrary's PAW files with an added f projector. That projector was set by agreement with VASP, so a repeat in VASP isn't wholly independent.", "caveats": ["The learned potential treated Er as Y. DFT has Er with its 4f shell in the core, so the edges leave out any 4f levels.", "By our own rule, a cell is partly crystallised if its cations' strongest Bragg peak is over half a perfect crystal's. Glassy ones have 0.15 to 0.4 of it, and some lie between.", "The hybrid's gaps of these glasses can miss those of real films by about 2 eV either way. Silica's is 9.9 eV against a measured 8.9 (Afanas'ev and Stesmans, 2000), and MgO's barriers on GaN are 2.3 eV for holes and 0.1 for electrons, against a measured 1.2 and 2.8 (Supardan and colleagues, 2019)."], "quench_ps": 13.8, "partly_crystallised": false, "density_g_cm3": 5.222, "optical_permittivity_zz": 3.956, "gap_ev": {"r2scan": 3.702, "hse06": 4.741, "dielectric_dependent_pbe0": 5.534, "dielectric_dependent_pbe0_with_vibrations": 5.293}, "cations": {"Er": {"anions_around": 6.889, "median_bond_angstrom": 2.295}, "Nb": {"anions_around": 5.333, "median_bond_angstrom": 1.937}}, "largest_force_left_ev_angstrom": 0.025, "structure_from_learned_potential": {"lattice_angstrom": [[11.351, 0.0, 0.0], [0.0, 11.351, 0.0], [0.0, 0.0, 11.351]], "sites_fractional": [["O", 0.1021, 0.825, 0.0777], ["O", 0.3316, 0.9495, 0.9514], ["Er", 0.3279, 0.5937, 0.8147], ["Er", 0.1713, 0.873, 0.8763], ["O", 0.7564, 0.975, 0.202], ["O", 0.3902, 0.5287, 0.1595], ["O", 0.0573, 0.1517, 0.6959], ["O", 0.4038, 0.3298, 0.2493], ["Nb", 0.7682, 0.0284, 0.5198], ["Er", 0.9262, 0.7948, 0.3462], ["O", 0.9793, 0.9632, 0.2442], ["Nb", 0.4236, 0.0808, 0.9767], ["O", 0.539, 0.9855, 0.8402], ["Er", 0.542, 0.1734, 0.2948], ["O", 0.9472, 0.1002, 0.432], ["O", 0.8011, 0.5468, 0.3244], ["Nb", 0.4603, 0.4278, 0.5465], ["O", 0.3138, 0.1983, 0.9814], ["O", 0.426, 0.5422, 0.6486], ["O", 0.3767, 0.0916, 0.6499], ["Nb", 0.041, 0.5337, 0.5216], ["O", 0.9862, 0.8046, 0.8407], ["O", 0.32, 0.3314, 0.5788], ["Nb", 0.8045, 0.6016, 0.1517], ["Nb", 0.6316, 0.8617, 0.2116], ["O", 0.259, 0.9074, 0.2416], ["Er", 0.8169, 0.283, 0.029], ["O", 0.3827, 0.4896, 0.4109], ["O", 0.8944, 0.02, 0.6417], ["O", 0.9568, 0.6733, 0.1863], ["O", 0.0034, 0.5889, 0.9568], ["O", 0.0016, 0.3372, 0.9597], ["Er", 0.141, 0.2358, 0.0487], ["Nb", 0.3404, 0.1746, 0.5217], ["Nb", 0.7684, 0.4127, 0.3987], ["O", 0.3439, 0.8495, 0.4852], ["O", 0.7547, 0.2075, 0.655], ["Nb", 0.0556, 0.0422, 0.5625], ["O", 0.7195, 0.1321, 0.3938], ["O", 0.8636, 0.5689, 0.7732], ["Nb", 0.5839, 0.8352, 0.8815], ["Nb", 0.837, 0.1131, 0.2579], ["Nb", 0.111, 0.663, 0.0782], ["Nb", 0.2841, 0.4591, 0.2682], ["O", 0.634, 0.9967, 0.5984], ["O", 0.0723, 0.5104, 0.6807], ["O", 0.1877, 0.5974, 0.2074], ["O", 0.9522, 0.6585, 0.475], ["O", 0.8697, 0.2991, 0.3365], ["O", 0.9523, 0.1901, 0.1605], ["O", 0.7161, 0.3915, 0.8802], ["O", 0.2224, 0.6828, 0.9576], ["O", 0.5006, 0.2363, 0.4951], ["O", 0.8428, 0.4561, 0.1065], ["Nb", 0.1218, 0.9844, 0.1663], ["Er", 0.7559, 0.4201, 0.6854], ["O", 0.1228, 0.4352, 0.4119], ["O", 0.7921, 0.694, 0.0085], ["Nb", 0.0311, 0.4588, 0.8466], ["O", 0.5265, 0.1949, 0.8812], ["O", 0.1707, 0.3583, 0.2011], ["O", 0.5993, 0.846, 0.047], ["O", 0.174, 0.6568, 0.5175], ["O", 0.8826, 0.4385, 0.5296], ["O", 0.4539, 0.4825, 0.9075], ["O", 0.3751, 0.081, 0.3778], ["O", 0.7977, 0.8922, 0.4461], ["O", 0.6309, 0.5693, 0.1538], ["O", 0.7225, 0.1909, 0.1726], ["O", 0.2478, 0.7545, 0.7258], ["O", 0.6256, 0.3696, 0.3022], ["O", 0.4769, 0.7902, 0.2584], ["O", 0.1878, 0.4503, 0.8691], ["O", 0.1096, 0.0408, 0.0118], ["O", 0.9234, 0.3404, 0.752], ["Nb", 0.5535, 0.3617, 0.8822], ["Nb", 0.861, 0.7083, 0.8586], ["O", 0.1678, 0.1489, 0.4849], ["O", 0.1476, 0.9434, 0.6733], ["O", 0.6411, 0.4449, 0.5214], ["Nb", 0.897, 0.1754, 0.7449], ["O", 0.4832, 0.0731, 0.1256], ["Nb", 0.3927, 0.9099, 0.3371], ["Nb", 0.2072, 0.8046, 0.5735], ["O", 0.8504, 0.1398, 0.8922], ["Er", 0.0646, 0.2567, 0.3415], ["O", 0.0783, 0.8859, 0.4776], ["O", 0.1671, 0.1305, 0.2233], ["O", 0.7276, 0.7954, 0.8008], ["O", 0.5545, 0.3494, 0.7117], ["Er", 0.5609, 0.1416, 0.6954], ["O", 0.4749, 0.7298, 0.844], ["O", 0.5787, 0.3375, 0.0598], ["O", 0.5595, 0.9722, 0.3266], ["Nb", 0.5334, 0.4399, 0.1765], ["O", 0.7402, 0.7511, 0.2564]]}, "structure_after_r2scan": {"lattice_angstrom": [[11.123, -0.061, -0.051], [-0.061, 11.541, 0.054], [-0.051, 0.054, 11.179]], "sites_fractional": [["O", 0.1057, 0.8245, 0.0768], ["O", 0.3318, 0.95, 0.9486], ["Er", 0.3292, 0.5971, 0.8143], ["Er", 0.1734, 0.8668, 0.8758], ["O", 0.7556, 0.9728, 0.1936], ["O", 0.38, 0.5178, 0.1537], ["O", 0.0635, 0.1503, 0.7005], ["O", 0.3997, 0.3262, 0.2573], ["Nb", 0.7667, 0.0256, 0.5201], ["Er", 0.9236, 0.7939, 0.3495], ["O", 0.977, 0.9571, 0.2445], ["Nb", 0.4199, 0.0852, 0.9713], ["O", 0.541, 0.9945, 0.838], ["Er", 0.5427, 0.1742, 0.2917], ["O", 0.9455, 0.0961, 0.4295], ["O", 0.8061, 0.5464, 0.3276], ["Nb", 0.463, 0.4297, 0.5458], ["O", 0.3048, 0.1972, 0.9699], ["O", 0.4245, 0.5405, 0.6487], ["O", 0.3761, 0.1029, 0.659], ["Nb", 0.0438, 0.5327, 0.5192], ["O", 0.9856, 0.8007, 0.8397], ["O", 0.3187, 0.3339, 0.5691], ["Nb", 0.8022, 0.6005, 0.1524], ["Nb", 0.63, 0.8581, 0.2095], ["O", 0.2593, 0.9081, 0.2466], ["Er", 0.816, 0.2862, 0.0353], ["O", 0.3937, 0.4937, 0.4042], ["O", 0.8948, 0.0228, 0.6455], ["O", 0.956, 0.6768, 0.1878], ["O", 0.0021, 0.5901, 0.9557], ["O", 0.0028, 0.3409, 0.9654], ["Er", 0.1363, 0.2274, 0.0492], ["Nb", 0.3442, 0.1773, 0.5223], ["Nb", 0.7707, 0.4103, 0.3962], ["O", 0.3494, 0.8541, 0.4951], ["O", 0.7573, 0.2109, 0.6551], ["Nb", 0.0585, 0.0395, 0.5678], ["O", 0.7183, 0.1288, 0.3924], ["O", 0.8584, 0.5683, 0.7674], ["Nb", 0.578, 0.8427, 0.875], ["Nb", 0.8361, 0.1053, 0.2564], ["Nb", 0.1106, 0.6641, 0.0786], ["Nb", 0.2745, 0.4534, 0.2724], ["O", 0.6298, 0.0019, 0.6009], ["O", 0.0781, 0.5175, 0.68], ["O", 0.182, 0.5909, 0.2089], ["O", 0.9542, 0.6578, 0.4777], ["O", 0.8746, 0.2995, 0.3368], ["O", 0.9522, 0.1866, 0.1609], ["O", 0.7228, 0.3878, 0.8812], ["O", 0.2262, 0.684, 0.9588], ["O", 0.5074, 0.2367, 0.5001], ["O", 0.84, 0.457, 0.1079], ["Nb", 0.1206, 0.9814, 0.1642], ["Er", 0.7605, 0.417, 0.6853], ["O", 0.1306, 0.4327, 0.4085], ["O", 0.7849, 0.6871, 0.0044], ["Nb", 0.0337, 0.4596, 0.8494], ["O", 0.5274, 0.2007, 0.8816], ["O", 0.166, 0.3499, 0.1988], ["O", 0.5937, 0.8451, 0.0437], ["O", 0.1799, 0.6583, 0.5068], ["O", 0.8903, 0.4359, 0.5303], ["O", 0.4624, 0.4909, 0.905], ["O", 0.3801, 0.0805, 0.3822], ["O", 0.7939, 0.8905, 0.4478], ["O", 0.6261, 0.5688, 0.1642], ["O", 0.7189, 0.1872, 0.1717], ["O", 0.2356, 0.7477, 0.7264], ["O", 0.6271, 0.3638, 0.3034], ["O", 0.4771, 0.7892, 0.2665], ["O", 0.1929, 0.4546, 0.8706], ["O", 0.105, 0.039, 0.0089], ["O", 0.9329, 0.3418, 0.7492], ["Nb", 0.5555, 0.3659, 0.8835], ["Nb", 0.8572, 0.7054, 0.8536], ["O", 0.1671, 0.1473, 0.4856], ["O", 0.1525, 0.9431, 0.6755], ["O", 0.6466, 0.4464, 0.5226], ["Nb", 0.9018, 0.1792, 0.7474], ["O", 0.4754, 0.0836, 0.1242], ["Nb", 0.3956, 0.9119, 0.3425], ["Nb", 0.2055, 0.8015, 0.5708], ["O", 0.8548, 0.1487, 0.8978], ["Er", 0.0651, 0.2515, 0.3414], ["O", 0.0727, 0.8832, 0.4808], ["O", 0.1656, 0.1262, 0.2234], ["O", 0.7228, 0.7966, 0.7988], ["O", 0.5561, 0.3519, 0.7111], ["Er", 0.5647, 0.1489, 0.6966], ["O", 0.4646, 0.741, 0.8339], ["O", 0.5773, 0.3398, 0.0628], ["O", 0.561, 0.9744, 0.3188], ["Nb", 0.5264, 0.4389, 0.1798], ["O", 0.7427, 0.7516, 0.2567]]}, "run_times": ["r²SCAN and HSE06 on the channel's crystal in our DFT code (8 atoms): 8 s on 16 vCPUs (Intel Xeon).", "melt and quench of the insulator on the channel with PET-MAD, 10 runs (276 atoms): 1,157 to 3,729 s each on 16 vCPUs (AMD EPYC).", "r²SCAN relaxation of the stack in our DFT code, 10 runs (372 atoms): 240 to 647 s each on 16 vCPUs (AMD EPYC, Intel Xeon).", "melt, quench and vibrations of the glass with PET-MAD, on its energy's gradient, 6 runs (96 atoms): 3,308 to 3,577 s each on 4 vCPUs (AMD EPYC).", "r²SCAN relaxation of the glass in our DFT code, 6 runs (96 atoms): 198 to 2,182 s each on 16 vCPUs (AMD EPYC, Intel Xeon).", "levels of the glass in our DFT code, once with HSE06 and twice with dielectric-dependent PBE0, 6 runs (96 atoms): 240 to 831 s each on 16 vCPUs (AMD EPYC, Intel Xeon)."]}